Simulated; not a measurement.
{"formula": "NbIr", "space_group": "P4/mmm", "property": "relaxed structure and ground state", "method": {"name": "PBEsol", "program": "dft", "in_general": "The crystal is relaxed with density functional theory in a plane-wave PAW code, using PBEsol, a GGA functional, with spin. DFT starts from a learned potential's guess (PET-MAD or PET-OMat) where that lies near the starting structure, and from the starting structure too where the guess goes far. A few collinear magnetic orders are tried wherever a moment survives, and the relaxation keeps the starting symmetry unless such an order lowers it. All this is at 0 K, for perfectly ordered crystals, without zero-point energy, spin–orbit coupling, a Hubbard U or long-range dispersion forces."}, "values": {"volume_Å3_per_atom": 15.56, "density_g_per_cm3": 15.22, "formation_energy_eV_per_atom": -0.531, "band_gap_eV": 0.0, "magnetic_order": "none"}, "structure": {"cell": {"a": 2.84, "c": 3.857}, "sites": [["Nb", "1a", 0, 0, 0], ["Ir", "1d", 0.5, 0.5, 0.5]], "relaxed_in": "PBEsol", "starting_structure": "a measured one from the Crystallography Open Database", "before_relaxation": {"space_group": "P4/mmm", "cell": {"a": 2.848, "c": 3.863}, "sites": [["Nb", "1a", 0, 0, 0], ["Ir", "1d", 0.5, 0.5, 0.5]]}}, "measured": ["Measured at an unlisted temperature: a = 2.848 Å and c = 3.863 Å (Giessen and Grant, Acta Crystallographica, 1964; COD 2310164). The relaxed volume is 0.7% smaller."], "notes_on_the_results": {"notes": ["Relaxed NbIr: space group P4/mmm, 2 atoms in the primitive cell, 15.56 Å³ per atom, 15.22 g/cm³", "Neighbours: Nb has 8 Ir at 2.78 Å and 4 Nb at 2.84 Å [cuboctahedron]. Ir has 8 Nb at 2.78 Å and 4 Ir at 2.84 Å [cuboctahedron].", "Formation energy: −0.531 eV per atom, from bcc Nb (space group Im-3m) and fcc Ir (space group Fm-3m).", "Magnetism: no moments. No lower state came from starting with parallel or opposed spins.", "Band gap (PBEsol): none, so it is a metal. The density of states at the Fermi level, averaged over about 0.1 eV, is 0.79 per eV per atom."]}, "run_times": {"this_calculation": ["PBEsol single point, 10 runs: from 3 s (2 atoms, 256 k-points, spin-polarised) to 8 s (2 atoms, 1,694 k-points, spin-polarised, light settings) on 4 vCPUs, summing to 50 s.", "PBEsol relaxation, 2 runs (2 atoms): 8 s (2,592 k-points, 6 steps) and 16 s (6,760 k-points, 4 steps) on 4 vCPUs (Intel Xeon).", "PBEsol single point with band energies (2 atoms, 1,372 k-points, bands at 531 k-points): 6 s on 4 vCPUs (Intel Xeon).", "Together these used 5.3 vCPU-minutes."]}}